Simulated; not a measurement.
{"formula": "Ca2Ga2O2Se3", "space_group": "P-3m1", "property": "Bader charges", "method": {"name": "r²SCAN+rVV10, with Bader's analysis of the density", "program": "our DFT code", "known_error": "In our tests on over 100 crystals, our DFT code's and VASP's mean charges of an element differed by 0.01 e in the median, and by about 0.3 e at most, in perchlorates, where our DFT code's match a calculation with all the electrons."}, "notes": ["Sites are numbered by element in the order of the structure's list, and are given only where an element's atoms differ by 0.05 e or more.", "A Bader charge is not an oxidation state: in a salt it's usually smaller, and in an alloy it also counts how the atoms share the space.", "Our own script averages the atoms' charges, and gives any maximum of the density on a bond between two like atoms of a non-metal or metalloid to those atoms."], "caution": "The crystal's structure or ground state is in some doubt; see the notes after the results.", "values": {"mean_charges_e": {"Ca": 1.54, "Ga": 1.32, "O": -1.38, "Se": -0.99}, "charges_of_unlike_sites_e": {"Se1": -1.43, "Se2": -0.77}, "mean_basin_volumes_Å3": {"Ca": 12.8, "Ga": 13.0, "O": 18.1, "Se": 32.9}}, "structure": {"cell": {"a": 3.812, "c": 14.807}, "sites": [["Ca", "2d", "1/3", "2/3", 0.1233], ["Ga", "2d", "1/3", "2/3", 0.6859], ["O", "2d", "1/3", "2/3", 0.8057], ["Se", "1a", 0, 0, 0], ["Se", "2d", "1/3", "2/3", 0.3881]], "relaxed_in": "r²SCAN+rVV10", "starting_structure": "a calculated one, made by putting other elements into a structure from the Materials Project or the Crystallography Open Database and relaxing it with the learned potential PET-OMat"}, "ground_state": {"method": "r²SCAN+rVV10", "program": "our DFT code", "energy_above_hull_meV_per_atom": 70, "magnetic_order": "none"}, "notes_on_the_results": {"notes": ["The remaining notes are on the crystal's structure and ground state.", "In r²SCAN+rVV10, a gap as narrow as this crystal's is often half the real one, or less."]}, "run_times": {"this_property": ["Our DFT code, r²SCAN+rVV10 single point with Bader charges (9 atoms, 225 k-points): 20 s on 4 vCPUs (AMD EPYC)."]}}